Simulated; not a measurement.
{"material": "amorphous Zn₅₆Si₃₀Sn₁₄ oxide", "nominal_atomic_percent": {"O": 59.02, "Si": 12.3, "Sn": 5.74, "Zn": 22.95}, "how_its_cells_were_made": "The learned potential PET-MAD-S 1.6 cooled 6 melts of about 100 atoms (starting temperature 3300 to 4000 K) at 72 to 89 K/ps, with its pressure corrected to DFT's, to 45% of their starting temperature, and then to 300 K in a few ps. VASP, in r²SCAN+rVV10 without spin, then relaxed each glass's atoms and volume at 0 K. Springs kept the hot anions from pairing. So fast a quench leaves more disorder than a real glass has, and the composition may really crystallise or unmix.", "cells": 6, "density": {"method": "The volume that VASP's r²SCAN+rVV10 gave after the learned potential's quench.", "known_error": "It was 4% from the measured density (root mean square) in 45 oxide glasses and dense films.", "g_per_cm3": 4.62}, "thermal_conductivity": {"method": "Calculated by the harmonic theory of Allen and Feldman, in r²SCAN+rVV10 without spin, by our plane-wave PAW DFT code. That relaxed each cell's atoms again at its volume, to 0.003 eV/Å, and found its force constants by perturbation theory, at 500 eV and Γ. They were interpolated to 4×4×4 wavevectors, with the long-ranged forces of the Born charges. A mode's diffusivity sums its couplings to the others by the heat flux, and we gave that sum's delta function a Gaussian's standard deviation of 1.1 to 1.2 meV, which is four spacings of the lower half of the modes. The modes have Bose–Einstein statistics, and the structure is frozen at every temperature. Anharmonicity, the long free paths of sound waves, any electrons' heat and a film's interfaces are left out.", "known_error": "It usually reads low, and it failed its check on films. For about 55 bulk oxide glasses at room temperature, it gave a median 0.8 of the measured value, and 0.65 to 1.1 for eight in ten. About a quarter of those were measured as diffusivities, which we multiplied by our own heat capacities. For 19 oxide and nitride films the median was 0.8 too, but that range was 0.5 to 1.6, and it predicted the changes between one laboratory's films no better than assuming none. In–Zn and In–Ga–Zn oxides read 0.45 to 0.75, and no oxide of Hf or Zr could be checked. Other temperatures are nearly unchecked, and the cold values can be much lower still, as Si₃N₄'s was at 100 K.", "numerical_tests": "In tests on three to fourteen oxide cells each, other k-points, a higher cutoff or HSE06 moved the value at 300 K by under 2%. Twice the atoms moved Al₂O₃'s by 2%, and SiO₂'s by −1 ± 8%. VASP's force constants, with our own sum, agreed within 3% in two cells.", "cautions": ["Some of these results are doubtful; see the notes after them."], "at_300_k_w_per_m_k": 0.691, "its_standard_error_over_the_cells": 0.03, "by_cell_at_300_k_w_per_m_k": {"1": 0.776, "2": 0.687, "3": 0.692, "4": 0.665, "5": 0.74, "6": 0.587}, "thermal_diffusivity_at_300_k_mm2_per_s": 0.29, "by_temperature_w_per_m_k": {"100 K": 0.412, "150 K": 0.529, "200 K": 0.604, "250 K": 0.655, "300 K": 0.691, "400 K": 0.738, "500 K": 0.765, "600 K": 0.782}, "notes_on_the_results": {"cautions": ["In cells 4 and 5, some interpolated modes away from Γ are imaginary, and are left out."]}}, "minimum_thermal_conductivity": {"method": "Cahill and Pohl's formula, for comparison, with the speeds of sound from Voigt's averages of VASP's r²SCAN+rVV10 elastic constants. For those a learned potential proposed how the ions follow a strain.", "known_error": "For about 75 oxides and nitrides, the value at 300 K was a median 1.0 times the measured one, and 0.7 to 1.6 for eight in ten. Such cells' Young's moduli average about a fifth under the measured ones, so the speeds are probably a tenth low.", "longitudinal_and_transverse_speeds_km_per_s": [5.05, 2.61], "at_300_k_w_per_m_k": 0.95, "at_high_temperature_w_per_m_k": 1.1}, "thermodynamics": {"method": "Our harmonic sums over the same r²SCAN+rVV10 modes of our DFT code, at constant volume.", "known_error": "They weren't checked against measurements. They leave out anharmonicity, expansion, the glass transition and the configurational entropy.", "heat_capacity_j_per_g_k": {"100 K": 0.227, "150 K": 0.329, "200 K": 0.407, "250 K": 0.468, "300 K": 0.516, "400 K": 0.581, "500 K": 0.621, "600 K": 0.647}, "vibrational_entropy_at_300_k_j_per_k_and_mole_of_atoms": 19.6, "zero_point_energy_mev_per_atom": 76.4}, "vibrations": {"method": "Our sums over the same harmonic r²SCAN+rVV10 modes and Allen–Feldman diffusivities of our DFT code, with the cells pooled. A participation ratio is 1 where all atoms share a mode's energy equally.", "known_error": "They weren't checked against measurements. In four cells of various glasses, VASP's wavenumbers agreed within about 5 cm⁻¹ (root mean square). So small a cell describes the lowest band poorly, and overstates a localised mode's participation ratio.", "columns": ["per cent of the modes", "their mean diffusivity in mm²/s", "per cent of the conductivity at 300 K", "their mean participation ratio at Γ", "per cent of the infrared intensity at Γ, by the Born charges of every cell"], "by_wavenumber_per_cm": {"0 to 100": [10.0, 0.538, 25.6, 0.24, 0.9], "100 to 200": [19.8, 0.383, 35.0, 0.35, 4.4], "200 to 300": [14.7, 0.274, 17.4, 0.39, 8.2], "300 to 400": [11.1, 0.176, 7.6, 0.32, 8.0], "400 to 500": [11.2, 0.174, 6.4, 0.28, 12.3], "500 to 600": [10.7, 0.168, 5.0, 0.23, 12.6], "600 to 700": [5.5, 0.086, 1.1, 0.1, 5.9], "700 to 800": [3.0, 0.045, 0.2, 0.08, 5.3], "800 to 900": [4.1, 0.064, 0.4, 0.07, 11.6], "900 to 1000": [6.0, 0.128, 0.8, 0.11, 18.2], "1000 to 1100": [3.3, 0.167, 0.5, 0.08, 10.6], "1100 to 1200": [0.5, 0.036, 0.0, 0.02, 2.0]}}, "dielectric_response": {"method": "Perturbation theory in r²SCAN+rVV10 by our DFT code, on a shifted 2×2×2 mesh, with the ions' part from the harmonic modes at Γ. One soft mode can dominate that part in a cell, so these are medians over every cell.", "known_error": "These weren't themselves checked against measurements. In 356 oxide cells both constants were a median 2% above those of a method in VASP, whose static constant erred by about 25% against measured oxides. That one was 1.6 to 1.8 times too high for five of nine films with much La or Zr, and only 0.4 to 0.6 of the four highest measured constants, those of Nb₂O₅, SrTa₂O₆, LaLuO₃ and a bismuth borate.", "electronic_dielectric_constant": 3.31, "static_dielectric_constant": 9.87, "mean_born_charges_e": {"O": -1.86, "Si": 3.21, "Sn": 3.79, "Zn": 2.12}}, "run_times": ["r²SCAN+rVV10 relaxation, perturbation theory with a field and Allen–Feldman sums in our DFT code, 6 runs (100 atoms): 460 to 515 s each on 16 vCPUs (AMD EPYC)."]}